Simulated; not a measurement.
{"formula": "Cd8Te7Se", "space_group": "F-43m", "property": "point defect", "of": {"defect": "Se on Cd's site", "site": ["Cd", "16e", 0.1254, 0.1254, 0.1254]}, "method": {"name": "DD-RSH-CAM supercell at one k-point, with the atoms relaxed from where r²SCAN+rVV10 left them after a search in PBEsol, and corrected for its size, with r²SCAN+rVV10's changes of energy in a larger supercell of 128 atoms", "program": "VASP 6.6.1, with our DFT code for the band gap and the permittivities, and pydefect 0.10.1 for the correction", "known_error": "This sort of defect wasn't checked systematically, but donors' levels deeper than 0.1 eV were 0.4 eV from measured ones on average, and anion vacancies' 0.2 eV; those tests had no larger supercell and no relaxation in the hybrid."}, "notes": ["The remaining notes are on the crystal's structure and ground state.", "Without spin–orbit coupling, a narrow gap in r²SCAN+rVV10 of a compound of Sb, Te, Hg or Tl can be too wide as well as too narrow.", "With spin–orbit coupling a gap in r²SCAN+rVV10 is usually too narrow, so it needn't be nearer the real one than the gap without."], "caution": "Some of these results are doubtful; see the notes after them.", "values": {"host_band_gap_eV": 1.78, "stable_charges": [2, 1, 0], "further_charges_may_be_stable": true, "transition_levels": [{"charges": "+2/+1", "above_valence_band_eV": 0.28, "below_conduction_band_eV": 1.5}, {"charges": "+1/0", "above_valence_band_eV": 0.47, "below_conduction_band_eV": 1.32}], "capture_of_a_carrier": {"charge_before": 1, "captures": "electron", "zero_phonon_line_eV": 1.32, "relaxation_energy_eV": 0.51, "mean_phonon_energy_meV": 17, "huang_rhys_factor": 29.3, "classical_barrier_to_nonradiative_capture_eV": 0.32, "emission_peak_if_radiative_eV": 0.81, "emission_width_at_300_K_eV": 0.39}}, "structure": {"cell": {"a": 12.931}, "sites": [["Cd", "16e", 0.1254, 0.1254, 0.1254], ["Cd", "16e", 0.6201, 0.6201, 0.6201], ["Te", "4a", 0, 0, 0], ["Te", "24g", 0.5011, 0.25, 0.25], ["Se", "4b", 0.5, 0.5, 0.5]], "relaxed_in": "r²SCAN+rVV10", "starting_structure": "an ordered model of a disordered alloy, made by putting other elements into a structure from the Materials Project or the Crystallography Open Database and relaxing it with the learned potential PET-OMat"}, "ground_state": {"method": "r²SCAN+rVV10", "program": "our DFT code", "energy_above_hull_meV_per_atom": 7, "magnetic_order": "none"}, "notes_on_the_results": {"notes": ["Charges from +4 to 0 were calculated, in a supercell of 64 atoms whose images lie 12.9 Å apart. There, at one mean-value k-point, away from Γ, VASP relaxed 44 defect structures with PBEsol, and then, with r²SCAN+rVV10, the best at each charge that the defect held. A relaxation stops, often at its first step in the second functional, once it is predicted to gain under 4 meV more in the first or 8 meV in the second, and that gain is counted. One that runs out of steps may have up to 50 meV left. The size correction (after Kumagai and Oba) uses a static permittivity of 10.5. Each of two sites of Cd had its own search through the charges. The numbers here are for the site Cd1, on which the defect costs least in r²SCAN+rVV10, to within 0.05 eV, at a charge of 0.", "VASP then relaxed the perfect cell and three of the defect's structures in DD-RSH-CAM, on the same lattice but without dispersion forces. The perfect cell's atoms hardly moved. The valence-band top is the perfect cell's highest level, moved by r²SCAN's step from its k-point to the true top, and the gap of 1.8 eV is DD-RSH-CAM's by our DFT code. These values leave out spin–orbit coupling, which narrows the ground state's gap by 0.25 eV. DD-RSH-CAM's share of exact exchange falls from 100% at short range to 14% at long range, which is the inverse of the crystal's electronic permittivity, and is half way between at 0.4 Å.", "With r²SCAN+rVV10, VASP also relaxed the states that are stable or nearly so in a larger supercell, of 128 atoms whose images lie 18.3 Å apart, and corrected them likewise. That changed their energies by +0.06 eV at +2, +0.10 eV at +1 and +0.08 eV at 0. DD-RSH-CAM wasn't run in that cell, and its energies at those charges are given the same changes.", "As the Fermi level rises through the gap, the defect's charge goes from +2 to +1, then 0. (+2/+1) lies 0.28 eV above the valence-band top and 1.50 eV below the conduction-band bottom. (+1/0) lies 0.47 eV above the valence-band top and 1.32 eV below the conduction-band bottom. No negative state was found to be stable in the gap.", "Counting from the valence-band top, the study from r²SCAN+rVV10's energies, in HSE06's gap of 1.4 eV, has (+2/+1) at 0.09 eV; (+1/0) at 0.30 eV. That puts (+2/+1) 1.30 eV and (+1/0) 1.10 eV below HSE06's conduction-band bottom.", "At a charge of +2, it has 4 Te at 2.67 to 2.79 Å, where Cd had 4 Te at 2.81 Å. At a charge of +1, with one unpaired electron and 86% of the atoms' spin on one Te and one Se, it has 4 Te at 2.71 to 3.20 Å, where Cd had 4 Te at 2.81 Å, and lies 0.6 Å off the site. At a charge of 0, it has 3 Te at 2.70 Å, where Cd had 4 Te at 2.81 Å (of which 1 Te is now 3.56 Å away), and lies 1.0 Å off the site.", "The defect's own relaxation in DD-RSH-CAM gained 0.04 eV at +2, 0.02 eV at +1 and 0.02 eV at 0.", "At a charge of +1 the defect can capture an electron from the conduction-band bottom, which frees 1.32 eV. The atoms then move, by 5.8 amu^½ Å in mass-weighted distance, and give 0.51 eV to phonons, so the emission peaks at 0.81 eV. Of that relaxation, 0.06 eV is the correction for the cell's size, mostly for the ions' polarisation beyond it. The motion and its forces are only those within the cell. By the forces that set off that motion, the phonons' mean energy is 17 meV, and so the Huang–Rhys factor is 29. That makes the band 0.22 eV wide at half its height in the cold, and 0.39 eV at 300 K. The two states' parabolas cross 0.32 eV up, which is the classical barrier to capture without light. Any error in DD-RSH-CAM's gap passes into these energies. Stiff modes rule the phonons' mean energy, so the Huang–Rhys factor is a lower bound. This hybrid's light wasn't checked against measurement.", "No run was made at a negative charge, since the search stops where PBEsol shows no level of the defect's own for more electrons, so such a state isn't ruled out. That near the valence-band top, and at so high a charge, (+2/+1) may not lie in the gap at all, given the error of the correction for the cell's size.", "The levels on the other site are only for information, and are from r²SCAN+rVV10's energies in the first supercell, counted from HSE06's valence-band top. On Cd2 it costs 0.05 eV less in mid-gap, and has (+1/0) at 0.11 eV; (0/−2) at 1.10 eV.", "Places off the site weren't searched at a charge of +4, and so small an ion may lie lower at one. Only the nearest neighbours are listed, so longer bonds may be left out. An element's sites are numbered in the order in which the structure lists them.", "The charge +1 is stable by only 0.09 eV, which is within this method's error, so it may not be stable at all.", "The remaining notes are on the crystal's structure and ground state.", "The ground state's band edges weren't searched for again with spin–orbit coupling, so its gap with that may be too wide."]}, "run_times": {"this_property": ["Our DFT code, r²SCAN DFPT permittivity and Born charges with their ground state (16 atoms, 4×4×4 k-mesh, 6×6×6 k-mesh for the density and further k-points of its own for the field's response): 2.7 min on 16 vCPUs (AMD EPYC).", "Our DFT code, RPA@r²SCAN dielectric matrix at one q-point with its ground state (16 atoms, 1 k-point, 2,255 empty bands, 100 eV screening cutoff): 1.7 min on 16 vCPUs (AMD EPYC).", "Our DFT code, DD-RSH-CAM single point (16 atoms, 3×3×3 k-mesh): 89 s on 16 vCPUs (AMD EPYC).", "Our DFT code, DD-RSH-CAM's screened stand-in single point with band energies (16 atoms, 3×3×3 k-mesh, bands at 1 k-point): 2.2 min on 16 vCPUs (AMD EPYC).", "Our DFT code, r²SCAN single point, 2 runs (16 atoms): 13 s (16 k-points) and 24 s (4×4×4 k-mesh) on 4 vCPUs (AMD EPYC).", "Our DFT code, r²SCAN single point with band energies, 3 runs (16 atoms): from 15 s (16 k-points, bands at 2 k-points) to 37 s (16 k-points, bands at 22 k-points) on 4 vCPUs (AMD EPYC), summing to 67 s.", "Our DFT code, HSE06 single point with band energies (16 atoms, 3×3×3 k-mesh, bands at 1 k-point): 1.8 min on 16 vCPUs (AMD EPYC).", "Our DFT code, r²SCAN DFPT Γ-point phonons, permittivity and Born charges with their ground state (16 atoms, 4×4×4 k-mesh, 6×6×6 k-mesh for the density and further k-points of its own for the field's response): 3.1 min on 16 vCPUs (AMD EPYC).", "pydefect, finite-size charge corrections, 44 runs: 2 to 4 s each on 4 vCPUs, summing to 2.0 min.", "Its runs, timed or not, include those on the perfect crystal, and the semilocal search for the defect's structures."]}}